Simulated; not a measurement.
{"subject": "Segregation of Al in place of Ta to the (10-12) twin boundary of TaN (WC type)", "series": ["Guests in place of Ta at the (10-12) twin boundary of TaN (WC type), in which the guest changes", "Al in place of Ta at the grain boundaries of TaN (WC type), in which the boundary changes"], "method": "Plane-wave PAW r²SCAN, at a cutoff of 510 eV, with no spin–orbit coupling, zero-point energy or entropy. The periodic cell has 176 sites and one guest for every 0.69 nm² of the boundary, 8.3 Å from its images. Its size is fixed, and its second boundary, whose atoms are held, is 14.3 Å away. The learned potential PET-MAD proposed forms at the boundary from 42 starts. r²SCAN relaxed 7 of those forms, mostly the likeliest to be lowest. The perfect crystal, in a cell of 128 sites, was searched likewise. Throughout, the perfect crystal included, the guest replaces one Ta atom. It may prefer another sort of site, which isn't compared here. A guest beside a vacancy wasn't tried, and a large one may lie lower there. Relaxations ran to 0.015 eV/Å, looser than the program's default, on 5 k-points with a Gaussian smearing of 0.25 eV. Each energy is a single point on 29 k-points, at a smearing of 0.15 eV, with a search for lower electronic states, extrapolated to no smearing. In those the program solves a few k-points and interpolates to the rest, which isn't its default, and the search's trials take a coarser mesh. The other cells' meshes are about as dense. The other methods are such single points on r²SCAN's lowest structures, scaled to their own volume of TaN: PBEsol (480 eV, lengths × 0.9954) and RPBE (480 eV, lengths × 1.0098). Neighbours are an element's atoms up to 1.25 times as far as its nearest. A segregation energy is a form's energy less that of the guest's lowest form in the perfect crystal, so a negative one means that the boundary binds it. The perfect crystal's lowest form was also relaxed in r²SCAN in a cell of 432 sites. That changes its lowest energy by -0.11 eV in r²SCAN, and the segregation energies count from there. PBEsol and RPBE take r²SCAN's change. Whether the guest would dissolve or precipitate isn't tested.", "known_errors": "In our tests on 6 cases in conducting compounds, twice the area moved the lowest segregation energy by 0.03 eV on average (3% of the mean size, and at most 0.05 eV), and the change in the work of separation by 0.02 eV on average (2% of the mean size, and at most 0.03 eV). Harder searches on other potentials found a form over 0.05 eV lower, in the bulk or at the boundary, in 1 of 20 random cases, and on the faces in 1 of 20. The wider cells were of NiAl, RuAl and TiN, the searches were in those, ZrN and TaN, and neither had a silicide or an antisite. ", "lab_check": "Too few measurements could be compared to pass or fail our segregation energies in conducting compounds. Against the only one, a loosely measured free energy in NiAl, r²SCAN bound the guest too strongly, by 438% of the measured size.", "clean_boundary": {"method": "r²SCAN", "crystal": "WC type", "disorientation_deg": 82.25, "energy_J_m2": 1.331, "excess_volume_A": 0.49, "work_of_separation_J_m2": 5.27, "roomiest_hole_radius_A": 2.19, "roomiest_hole_radius_in_the_bulk_A": 1.84, "repeat_in_coincidence_cells": 1, "found_by": "A search of 13,492 trials on interatomic potentials, ranked by the learned PET-MAD, varied the grains' slide, the boundary's number of atoms and its repeat, at the crystal's composition. r²SCAN relaxed the lowest candidates, and this is the lowest of those that ended soundly, or the simplest that ties with it."}, "in_the_perfect_crystal": [{"form": "in place of Ta", "r²SCAN": {"site_without_the_guest": {"neighbours": "6 N at a mean 2.23 Å and 8 Ta at a mean 2.92 Å", "Voronoi_volume_A3": 10.8}, "guest_to_neighbours_A": {"N": [2.24, 2.24, 2.24, 2.24, 2.24, 2.24], "Ta": [2.87, 2.87, 2.91, 2.91, 2.91, 2.91, 2.92, 2.92]}, "guest_Voronoi_volume_A3": 10.9, "largest_move_of_the_host_A": 0.03, "guest_Bader_charge_e": 2.35}}], "at_the_boundary": [{"form": "in place of Ta, 1.0 Å from the plane (the roomiest site)", "such_places_per_nm2": 5.82, "r²SCAN": {"site_without_the_guest": {"neighbours": "5 N at a mean 2.22 Å and 9 Ta at a mean 3.06 Å", "Voronoi_volume_A3": 13.3}, "guest_to_neighbours_A": {"N": [2.03, 2.03, 2.09, 2.2, 2.2], "Ta": [2.76, 2.85, 2.93, 2.93, 3.09, 3.09, 3.33, 3.33]}, "guest_Voronoi_volume_A3": 12.4, "largest_move_of_the_host_A": 0.14, "guest_Bader_charge_e": 2.11, "segregation_energy_eV": -1.41}}, {"form": "in place of Ta, 0.2 Å from the plane", "such_places_per_nm2": 5.82, "r²SCAN": {"site_without_the_guest": {"neighbours": "5 N at a mean 2.17 Å", "Voronoi_volume_A3": 12.5}, "guest_off_that_site_A": 0.67, "guest_to_neighbours_A": {"N": [1.99, 1.99, 2.06]}, "guest_Voronoi_volume_A3": 13.2, "largest_move_of_the_host_A": 0.23, "guest_Bader_charge_e": 1.86, "segregation_energy_eV": -1.35}}, {"form": "in place of Ta, 1.8 Å from the plane", "such_places_per_nm2": 5.82, "r²SCAN": {"site_without_the_guest": {"neighbours": "5 N at a mean 2.22 Å", "Voronoi_volume_A3": 12.7}, "guest_off_that_site_A": 0.33, "guest_to_neighbours_A": {"N": [1.9, 2.06, 2.06, 2.24]}, "guest_Voronoi_volume_A3": 12.0, "largest_move_of_the_host_A": 0.19, "guest_Bader_charge_e": 2.36, "segregation_energy_eV": -0.31}}, {"form": "in place of Ta, 2.3 Å from the plane", "such_places_per_nm2": 5.82, "r²SCAN": {"site_without_the_guest": {"neighbours": "5 N at a mean 2.20 Å and 9 Ta at a mean 2.98 Å", "Voronoi_volume_A3": 12.2}, "guest_to_neighbours_A": {"N": [2.07, 2.07, 2.24, 2.25, 2.25]}, "guest_Voronoi_volume_A3": 11.8, "largest_move_of_the_host_A": 0.15, "guest_Bader_charge_e": 2.18, "segregation_energy_eV": 0.02}}, {"form": "in place of Ta, 3.1 Å from the plane (the tightest site)", "such_places_per_nm2": 5.82, "r²SCAN": {"site_without_the_guest": {"neighbours": "6 N at a mean 2.20 Å and 8 Ta at a mean 2.96 Å", "Voronoi_volume_A3": 10.6}, "guest_to_neighbours_A": {"N": [2.03, 2.04, 2.04, 2.22, 2.42, 2.42]}, "guest_Voronoi_volume_A3": 10.4, "largest_move_of_the_host_A": 0.09, "guest_Bader_charge_e": 2.41, "segregation_energy_eV": 0.15}}], "lowest_form": {"segregation_energy_eV": {"r²SCAN": -1.41, "PBEsol": -1.04, "RPBE": -1.07}, "agreement": "The methods agree on the sign. In r²SCAN, PBEsol and RPBE the boundary binds the guest. They span 0.37 eV, or 26% of the largest."}, "cohesion": {"method": "The cell is parted at the weakest cut that was found for the clean boundary (others may be as weak) by 13 Å of vacuum, with a dipole correction, and relaxed. The change in the work of separation is the guest's energy on the faces less that in its lowest form at the boundary (Rice and Wang's measure), so a positive one strengthens it and a negative one embrittles it. This is ideal brittle parting, with no plasticity, and it matters only as far as the guest gathers there. r²SCAN relaxed 3 of the potential's forms on the faces.", "lab_check": "Too few measurements could be compared to pass or fail our changes to cohesion in conducting compounds. r²SCAN had the right sign for 0 of 2 guests that mechanical tests find to strengthen NiAl's boundaries, or for 2 of 2 with the guest left where the cut finds it. No other compound was checked.", "doubts": ["Some of these results are doubtful; see the notes after them."], "with_the_guest_in_its_lowest_form_on_or_just_under_either_face": {"form": "in place of Ta, 0.2 Å beneath the outermost plane of a face that ends in Ta", "r²SCAN": {"site_without_the_guest": {"neighbours": "3 N at a mean 2.18 Å and 5 Ta at a mean 2.89 Å"}, "guest_to_neighbours_A": {"N": [2.01, 2.12, 2.12], "Ta": [2.63, 2.87, 2.87, 2.95, 2.95]}, "largest_move_of_the_host_A": 0.04, "guest_Bader_charge_e": 1.4, "change_in_work_function_eV": -0.3, "segregation_energy_eV": -3.09}, "change_in_work_of_separation_eV_per_guest": {"r²SCAN": -1.67, "PBEsol": -1.99, "RPBE": -1.7}, "at_this_coverage": {"r²SCAN": {"J_m2": -0.39, "percent_of_the_clean_work": -7.4}}, "agreement": "The methods agree on the sign. In r²SCAN, PBEsol and RPBE it lowers the work of separation of the boundary. They span 0.32 eV, or 16% of the largest."}, "with_the_guest_left_where_that_cut_finds_it": {"form": "in place of Ta, 0.6 Å beneath the outermost plane of a face that ends in N, though open to the vacuum", "r²SCAN": {"site_without_the_guest": {"neighbours": "5 N at a mean 2.11 Å"}, "guest_to_neighbours_A": {"N": [1.86, 1.86, 1.93]}, "largest_move_of_the_host_A": 0.2, "guest_Bader_charge_e": 2.43, "change_in_work_function_eV": -0.21, "segregation_energy_eV": -1.87}, "change_in_work_of_separation_eV_per_guest": {"r²SCAN": -0.45, "PBEsol": -0.57, "RPBE": -0.39}, "at_this_coverage": {"r²SCAN": {"J_m2": -0.1, "percent_of_the_clean_work": -2.0}}, "agreement": "The methods agree on the sign. In r²SCAN, PBEsol and RPBE it lowers the work of this parting, which isn't the easiest. They span 0.18 eV, or 32% of the largest."}, "notes_on_the_results": {"doubts": ["In r²SCAN, PBEsol and RPBE, on the faces, the cell without the guest is magnetic, and the guest can change its moments."]}}, "structure": {"about": "The lowest form at the boundary, relaxed in r²SCAN, in Å, from the guest outwards. The boundary is normal to z.", "cell": [[5.873, 5.847, 0.0], [-5.873, 5.847, 0.0], [0.0, 0.0, 28.58]], "atoms": "Al 0.00 0.00 0.00; N -1.40 0.73 1.26; N 1.40 0.73 1.26; N 0.00 1.99 -0.64; N -1.47 -0.25 -1.61; N 1.47 -0.25 -1.61; Ta 0.00 1.17 -2.50; Ta 0.00 2.53 1.31; Ta -2.93 -0.16 0.13; Ta 2.93 -0.15 0.13; Ta -1.47 -2.44 -1.19; Ta 1.47 -2.44 -1.19; Ta -1.52 -0.55 2.92; Ta 1.52 -0.55 2.92; N -2.93 1.99 -0.62; N 2.93 1.99 -0.62; Ta 0.00 -3.42 1.35; N 0.00 -2.46 -2.91; Ta -1.46 3.41 -1.22; Ta 1.46 3.41 -1.22; N 0.00 -3.86 -0.62; N 0.00 0.79 3.94; Ta -2.94 1.18 -2.50; Ta 2.94 1.18 -2.50; N -1.46 -2.65 2.72; N 1.46 -2.65 2.72; Ta -1.47 -1.03 -3.73; Ta 1.47 -1.03 -3.73; Ta -2.94 2.65 1.31; Ta 2.94 2.65 1.31; N -1.47 3.15 2.73; N 1.47 3.15 2.73; N 0.00 3.38 -2.91; N -1.47 1.15 -4.16; N 1.47 1.15 -4.16; N -4.38 0.81 1.31; N 4.38 0.81 1.31; N -4.40 -0.26 -1.62; N 4.40 -0.26 -1.62; N -2.93 -2.47 -2.90; N 2.93 -2.47 -2.90; N -2.93 0.78 3.94; N 2.94 0.78 3.94; Ta 0.00 -2.84 4.26; Ta 0.00 2.98 4.26; Ta 0.00 -4.67 -2.51; Ta -4.41 -0.59 2.91; Ta 4.41 -0.59 2.91; N 0.00 -1.06 -5.41; N -1.47 -1.42 5.13; N 1.47 -1.42 5.13; Ta 0.00 2.60 -5.00; Ta 0.00 5.66 0.10; Ta -1.46 0.75 5.51; Ta 1.47 0.75 5.51; Ta -4.40 -1.03 -3.74; Ta 4.41 -1.03 -3.74; Ta -2.94 -2.87 4.26; Ta 2.94 -2.87 4.26; Ta 0.00 -3.24 -5.00; N -4.40 1.15 -4.16; N 4.41 1.15 -4.16; N -2.94 -1.06 -5.41; N 2.94 -1.06 -5.41; Ta -2.94 2.60 -5.00; Ta 2.94 2.60 -5.00; N 0.00 -5.04 3.92; Ta -1.47 0.39 -6.25; Ta 1.47 0.39 -6.25; N 0.00 2.20 6.36; N -4.41 -1.42 5.12; N 4.41 -1.42 5.12; Ta 0.00 -1.46 6.78; Ta -4.41 0.75 5.50; Ta 4.41 0.75 5.50; N 0.00 4.79 -5.41; N -1.47 2.57 -6.67; N 1.47 2.57 -6.67; N 0.00 -3.64 6.36; N -2.94 2.20 6.36; N 2.94 2.20 6.36; Ta -2.94 -1.47 6.78; Ta 2.94 -1.47 6.78; N -1.47 -3.28 -6.67; N 1.47 -3.28 -6.67; Ta -4.40 0.39 -6.26; Ta 4.41 0.39 -6.26; Ta 0.00 -1.83 -7.51; N -1.47 -0.01 7.62; N 1.47 -0.01 7.62; N 0.00 0.35 -7.92; Ta 0.00 4.38 6.77; Ta -2.94 -1.83 -7.51; Ta 2.94 -1.83 -7.51; Ta -1.47 2.17 8.03; Ta 1.47 2.17 8.03; N -2.94 0.35 -7.92; N 2.94 0.35 -7.92; Ta 0.00 4.02 -7.51; N -4.40 -0.01 7.61; N 4.41 -0.01 7.61; Ta -1.47 -3.68 8.03; Ta 1.47 -3.68 8.03; Ta -1.47 1.81 -8.78; Ta 1.47 1.81 -8.78; N 0.00 -2.23 8.88; Ta 0.00 -0.05 9.29; N -1.47 -1.87 -9.16; N 1.47 -1.87 -9.16; N 0.00 3.62 8.88; N -2.94 -2.23 8.88; N 2.94 -2.23 8.88; N 0.00 -5.49 -7.92; Ta -2.94 -0.05 9.28; Ta 2.94 -0.05 9.28; Ta -1.47 -4.04 -8.78; Ta 1.47 -4.04 -8.78; Ta 0.00 -0.43 -10.02; N -1.47 3.97 -9.16; N 1.47 3.97 -9.16; N -1.47 1.40 10.12; N 1.47 1.40 10.12; Ta -2.94 -0.43 -10.02; Ta 2.94 -0.43 -10.02; N 0.00 1.77 -10.34; Ta -1.47 -2.26 10.55; Ta 1.47 -2.26 10.55; N -2.94 1.77 -10.34; N 2.94 1.77 -10.34; Ta 0.00 5.80 9.28; N 0.00 -4.08 -10.34; N -4.40 1.40 10.12; N 4.41 1.40 10.12; Ta -1.47 3.59 10.55; Ta 1.47 3.59 10.55; Ta 0.00 5.41 -10.02; N 0.00 -0.82 11.38; N -1.47 -0.62 -11.55; N 1.47 -0.62 -11.55; N -2.94 -0.82 11.38; N 2.94 -0.82 11.38; Ta -1.47 -2.72 -11.38; Ta 1.47 -2.72 -11.38; Ta 0.00 1.38 11.79; Ta -1.47 3.13 -11.38; Ta 1.47 3.13 -11.38; Ta -2.94 1.38 11.79; Ta 2.94 1.38 11.79; N -4.40 -0.62 -11.55; N 4.41 -0.62 -11.55; N 0.00 5.03 11.38; Ta 0.00 -4.47 11.79; Ta 0.00 -0.02 -12.96; N 1.47 2.81 12.66; N -1.47 2.81 12.66; N -1.47 -3.04 12.66; N 1.47 -3.04 12.66; N -1.47 1.73 -12.97; N 1.47 1.73 -12.97; Ta -1.47 -0.86 13.08; Ta 1.47 -0.86 13.08; Ta -2.94 -0.02 -12.96; Ta 2.94 -0.02 -12.96; N 0.00 0.57 13.67; N -1.47 -4.11 -12.97; N 1.47 -4.11 -12.97; Ta -4.40 -0.86 13.08; Ta 4.41 -0.86 13.08; N -2.94 0.57 13.67; N 2.94 0.57 13.67; Ta 0.00 5.83 -12.96; Ta 0.00 2.71 -14.18; Ta 0.00 -3.13 -14.18; N 0.00 -5.28 13.67; Ta -2.94 2.71 -14.18; Ta 2.94 2.71 -14.18"}, "run_times": ["relaxations with the learned potential PET-MAD, which propose the guest's sites, 3 runs (128 to 176 atoms): 79 to 247 s each on 16 vCPUs (AMD EPYC, Intel Xeon).", "r²SCAN relaxation, 4 runs (128 to 176 atoms): 194 to 558 s each on 8 vCPUs (AMD EPYC, Intel Xeon).", "r²SCAN single point, with a search for lower electronic states, in the DFT code (128 atoms): 44 s on one H200.", "r²SCAN single point, with a search for lower electronic states, in the DFT code, 3 runs (128 to 176 atoms): 491 to 1,567 s each on 16 vCPUs (AMD EPYC, Intel Xeon).", "PBEsol stresses of the perfect crystal, for its lattice, in the DFT code (2 atoms): 7 s on 16 vCPUs (AMD EPYC).", "PBEsol single point, with a search for lower electronic states, in the DFT code (128 atoms): 314 s on 16 vCPUs (AMD EPYC).", "PBEsol single point, with a search for lower electronic states, in the DFT code (128 atoms): 30 s on one H200.", "RPBE stresses of the perfect crystal, for its lattice, in the DFT code (2 atoms): 10 s on 16 vCPUs (AMD EPYC).", "RPBE single point, with a search for lower electronic states, in the DFT code (128 atoms): 331 s on 16 vCPUs (AMD EPYC).", "RPBE single point, with a search for lower electronic states, in the DFT code (128 atoms): 25 s on one H200.", "r²SCAN relaxation, in which at least one calculation stopped for want of memory, 8 runs: 736 to 3,098 s each on 8 vCPUs (AMD EPYC, Intel Xeon).", "r²SCAN relaxation, 5 runs (176 atoms): 417 to 737 s each on 16 vCPUs (AMD EPYC, Intel Xeon).", "r²SCAN relaxation, 9 runs (176 to 432 atoms): 15 to 77 s each on one H100.", "r²SCAN single point, with a search for lower electronic states, in the DFT code, 11 runs (128 to 432 atoms): 40 to 186 s each on one H100.", "PBEsol single point, with a search for lower electronic states, in the DFT code, 5 runs (176 atoms): 36 to 147 s each on one H100.", "RPBE single point, with a search for lower electronic states, in the DFT code, 5 runs (176 atoms): 37 to 119 s each on one H100."]}